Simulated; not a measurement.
{"formula": "SbSeS5", "space_group": "P1", "property": "refractive index and optical absorption", "method": {"name": "r²SCAN+rVV10 by independent particles, moved to HSE06's gap, without excitons, local fields, phonons or spin–orbit coupling", "program": "dft", "known_error": "In our tests on 54 crystals with direct gaps over 1.2 eV, it missed the refractive index measured below the gap by 3% on average, while Abbe numbers were about a quarter too high, and absorption near the edge was often only half the measured."}, "notes": ["Local fields would lower the index and the absorption most for light polarised perpendicular to its layers. In our tests on four layered semiconductors, that index less the one within the layers was 0.2 to 0.6 too high, so a large birefringence may be half the real one, and a small one many times too small or of the wrong sign. If p, d or f levels of Sb form a band edge, spin–orbit coupling mixes them, which can brighten a weak or forbidden transition, though not one that parity forbids, and can shrink the spread between polarisations.", "The onsets share the error of HSE06's gap. In our tests on 150 semiconductors to which it gave 1 to 4 eV, HSE06 missed the measured gap by 0.3 eV on average, and was up to about 1 eV too narrow in ionic ones.", "Coordinates of k are in the reciprocal axes of the conventional cell.", "The remaining notes are on the crystal's structure and ground state.", "The gap in r²SCAN+rVV10 is typically 20 to 30% too narrow, by our tests."], "caution": "Some of these results are doubtful; see the notes after them.", "values": {"refractive_index_at_long_wavelengths": 2.5, "electronic_permittivity": 6.25, "refractive_index_at_589_nm": 2.77, "refractive_index_at_589_nm_by_polarisation": {"at 40° from b": 2.6, "at 16° from c": 2.79, "at 49° from a": 2.91}, "birefringence_at_long_wavelengths": 0.207, "birefringence_at_589_nm": 0.305, "abbe_number": null, "onset_of_direct_absorption_at_1_per_μm_eV": 2.42, "onset_above_band_gap_eV": 0.04, "onset_of_direct_absorption_at_10_per_μm_eV": 2.81, "direct_absorption_at_589_nm_per_μm": 0, "efficiency_of_an_ideal_solar_cell_0.5_μm_thick_by_direct_absorption_percent": 13.5}, "structure": {"cell": {"a": 6.346, "b": 7.174, "c": 9.685, "alpha": 68.86, "beta": 75.93, "gamma": 78.93}, "sites": [["Sb", "1a", 0, 0, 0], ["Sb", "1a", 0.3281, 1.0603, 0.282], ["Se", "1a", 0.1411, 0.1868, 0.5939], ["Se", "1a", 0.8353, 0.6874, 0.5492], ["S", "1a", -0.0565, -0.0406, 0.7675], ["S", "1a", 0.3806, 0.0939, -0.1107], ["S", "1a", 0.5125, 0.9137, 0.0753], ["S", "1a", 0.3535, 0.7039, 0.4556], ["S", "1a", 0.5756, 0.4494, 0.2105], ["S", "1a", 0.4749, 0.6906, 0.6359], ["S", "1a", 0.5967, 0.447, -0.0062], ["S", "1a", 0.6552, 1.1477, 0.3288], ["S", "1a", 0.9225, 0.3727, -0.0781], ["S", "1a", 0.9187, 0.4301, 0.4647]], "relaxed_in": "r²SCAN+rVV10", "starting_structure": "a calculated one from the Alexandria database"}, "ground_state": {"method": "r²SCAN+rVV10", "program": "dft", "energy_above_hull_meV_per_atom": 106, "magnetic_order": "none"}, "notes_on_the_results": {"notes": ["Every transition is moved up by 0.59 eV, which makes the least direct gap 2.41 eV, as in HSE06. The band gap in HSE06 is 2.38 eV, and without phonons nothing is absorbed between the two.", "The transition across r²SCAN+rVV10's least direct gap, at a point near k = (0.45, −0.11, 0.39), is weak: its Kane energy 2|p|²/m is 0.36 eV, as a mean over polarisations. The first transition at that point whose mean Kane energy is 1 eV or more lies 2.26 eV higher.", "Some polarisation reaches 1 per μm at 2.41 eV, and at 2.56 eV all of them do, a spread of 0.15 eV. The first polarisation lies at 46° from c and the last at 45° from b, 90° apart.", "Up to 9 eV, the mean ε₂, smoothed, has a peak of 7.5 at 4.1 eV.", "The mean index rises by 0.3221 from 656 to 486 nm, for an Abbe number of 5.5, which doesn't count, since the crystal absorbs at or near those wavelengths.", "Sunlight (AM1.5G) offers 7.8 mA/cm² above the band gap of 2.38 eV, of which a film 500 nm thick on a mirror, with no reflection at its front, absorbs 7.0. With only the radiative loss of a perfect absorber with that gap, a film's efficiency would be 13.5%.", "Spin–orbit coupling, which is left out, narrows the least direct gap by 0.06 eV, and may move the onsets by as much.", "The remaining notes are on the crystal's structure and ground state.", "The crystal's relaxation moved far from the starting structure."]}, "run_times": {"this_property": ["HSE06 single point with band energies (14 atoms, 24 k-points, bands at 10 k-points): 40 s on 16 vCPUs (AMD EPYC).", "r²SCAN+rVV10 single point with independent-particle optics, 2 runs (14 atoms, 60 k-points): 28 s (1 k-point for the optics, 26 empty bands) and 4.0 min (71 empty bands) on 16 vCPUs (AMD EPYC).", "Together these used 82 vCPU-minutes."]}}